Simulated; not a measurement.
{"material": "AlN with Zn on 16.7% of the cation sites and Ti on 16.7% of the cation sites, as a (0001) film at +2% biaxial strain", "series": ["AlN with 8 X on cation sites and 8 Ti on cation sites, in a cell of 48 formula units, as a film at +2% strain: the element X changes", "AlN with n Zn on cation sites and n Ti on cation sites, in a cell of 48 formula units, as a film at +2% strain: the number n changes", "AlN with 8 Zn on cation sites and 8 Ti on cation sites, in a cell of 48 formula units, as a film: the strain changes", "AlN with 8 Zn on cation sites and 8 X on cation sites, in a cell of 48 formula units, as a film at +2% strain: the element X changes"], "method": "Plane-wave PAW DFT in our DFT code, with static nuclei, in a neutral periodic cell of 48 formula units, Al32Zn8Ti8N48. Structures were searched with the learned potential PET-MAD, which also proposed the steps, and relaxed on r²SCAN+rVV10's forces at the k-point (¼, ¼, ¼). Values in r²SCAN, PBEsol and LDA are each relaxed again in that functional, on its own lattice, and HSE06's are single points on the r²SCAN+rVV10 structures. Energies, gaps and charges are taken on four k-points that include Γ, after a search for lower electronic states, which also tries spin in the main method, and in the others if the gap is narrow. A gap is between the last filled and the first empty level there, a defect's included. The smooth cutoff is centred at 570 eV, or 510 eV in HSE06. The film is a bulk cell with no surfaces, whose plane is held at this strain from the same composition's stress-free wurtzite phase (positive is tensile). Its height is free. The cations are in one fixed quasi-random arrangement. Coordinations are Hoppe's effective ones, with their weighted bond lengths. The dopants' and vacancies' sites aren't searched again in the reversed state, so it can differ in energy. Uniform reversal is a climbing elastic band on which the columns of atoms along c are held in step. The atoms are otherwise free. A barrier is its top over the starting state. That top wasn't tested for a second unstable direction, so a lower way may lie beside it. The polarisation is half the charge that a reversal moves along c, by Berry phases. Those phases, and the images' and the reversed state's energies, are at (¼, ¼, ¼). The steepest slope is the field along c at which the band's own path would run downhill throughout. Nothing is relaxed in a field, so it only estimates the intrinsic coercive field. Real films switch by nuclei and moving walls, at lower fields. The free path holds no atoms, and its barrier depends on the cell's size. It was searched with PET-MAD, on which its way between the saddles rests. The other methods have only the saddle that is highest in the main one.", "known_errors": ["The checks against measurements give mean differences, for r²SCAN+rVV10 unless another method is named. Our marks were set beforehand. A value's is in brackets, and changes between compositions or stresses have to be within 50% of their size, with 80% going the right way.", "The polarisation, against the remanent one of AlScN, AlBN, AlYN, AlGdN, GaScN and ZnMgO films: 7% off on 15 values (mark 10%); the changes are 37% off; 6 of 6 go the right way. This met our marks.", "The steepest slope of a uniform reversal's energy against its polarisation, in stress-free cells, against alloy films' coercive fields: 4.0 times as large on 9 values (mark 50%). This missed our marks. In clamped AlScN it's 6 times. Films switch by nuclei and moving walls.", "That slope's relative changes, against those of coercive fields: the changes are 39% off; 12 of 14 go the right way. This met our marks.", "Barriers have no measured values. Other dopants weren't checked, nor the effects of vacancies.", "VASP's r²SCAN+rVV10 differs by 1% on 6 barriers (of 228 meV per formula unit on average).", "In undoped crystals, on 24 barriers (of 409 meV per formula unit on average), the differences from the RPA are 3% for r²SCAN+rVV10, 4% for r²SCAN, 8% for PBEsol, 4% for LDA and 2% for HSE06.", "The free path is searched twice, the second time harder, and the lower sound one is kept. ", "Our DFT code warns that the Berry phases' mesh is coarse, but 2×2×4 k-points changed 7 polarisations by 0.2% at most.", "Another quasi-random arrangement of the dopants changed 12 uniform barriers by 4% on average, and 19 meV per formula unit at most."], "starting_state": {"r²SCAN+rVV10": {"a_A": 3.227, "c_A": 4.94, "c_over_a": 1.531, "mean_u": 0.3911, "least_and_most_buckling_of_a_column_A": [0.4, 0.62], "volume_per_cation_site_A3": 22.28, "by_element": {"Al": {"coordination": 3.9, "bond_A": 1.906, "bader_charge_e": 2.5}, "Zn": {"coordination": 3.9, "bond_A": 2.043, "bader_charge_e": 1.11}, "Ti": {"coordination": 3.9, "bond_A": 1.934, "bader_charge_e": 2.05}, "N": {"coordination": 3.9, "bond_A": 1.927, "bader_charge_e": -2.19}}, "mean_stress_in_the_plane_GPa": 7.1}, "gap_eV": {"r²SCAN+rVV10": 1.61, "HSE06": 2.55}}, "uniform_reversal": {"by the layered hexagonal structure": {"motion": "Each buckled layer flattens, and buckles the other way.", "barrier_meV_per_formula_unit": {"r²SCAN+rVV10": 199.2, "r²SCAN": 208.4, "PBEsol": 169.2, "LDA": 166.5, "HSE06": 204.9}, "polarisation_uC_per_cm2": {"r²SCAN+rVV10": 118.5, "r²SCAN": 118.8, "PBEsol": 117.2}, "no_polarisation": {"LDA": "The gap falls under 0.15 eV on this route."}, "steepest_slope_as_a_field_there_and_back_MV_per_cm": {"r²SCAN+rVV10": [20.0, 19.3], "r²SCAN": [20.8, 20.1], "PBEsol": [17.2, 16.7]}, "reversed_state's_energy_meV_per_formula_unit": {"r²SCAN+rVV10": -2.5, "r²SCAN": -2.3, "PBEsol": -2.5, "LDA": -2.6}, "r²SCAN+rVV10": {"anions'_mean_travel_against_the_cations_A": 1.076, "effective_charge_of_an_anion_over_that_travel_e": -3.06, "images": {"charge_switched_uC_per_cm2": [0.0, 8.1, 18.9, 33.7, 54.7, 83.5, 116.6, 150.7, 180.2, 202.0, 217.5, 228.8, 237.1], "energy_meV_per_formula_unit": [0.0, 10.4, 38.0, 79.0, 129.7, 178.7, 199.1, 177.9, 128.2, 76.8, 35.3, 7.7, -2.5], "largest_force_left_eV_per_A": 0.07}}, "top": {"r²SCAN+rVV10": {"a_A": 3.227, "c_A": 4.403, "c_over_a": 1.365, "mean_u": 0.4988, "least_and_most_buckling_of_a_column_A": [-0.01, 0.02], "volume_per_cation_site_A3": 19.85, "by_element": {"Al": {"coordination": 3.9, "bond_A": 1.879, "bader_charge_e": 2.52}, "Zn": {"coordination": 3.9, "bond_A": 1.985, "bader_charge_e": 1.15}, "Ti": {"coordination": 4.1, "bond_A": 1.929, "bader_charge_e": 2.04}, "N": {"coordination": 3.9, "bond_A": 1.901, "bader_charge_e": -2.21}}, "mean_stress_in_the_plane_GPa": -16.5}, "gap_eV": {"r²SCAN+rVV10": 0.38, "HSE06": 1.3}}}}, "lowest_free_path_found": {"search": "PET-MAD relaxed 10 paths, towards 1 reversed state. The one that was kept, by its r²SCAN+rVV10 top, began as the route by the layered hexagonal structure, taken as a moving front. It has 15 high summits in PET-MAD, of which r²SCAN+rVV10 refined 1.", "barrier_meV_per_formula_unit": {"r²SCAN+rVV10": 72.1, "r²SCAN": 69.7, "PBEsol": 67.9, "LDA": 70.3, "HSE06": 69.6}, "r²SCAN+rVV10": {"barrier_eV_per_cell": 3.46, "barrier_over_the_lowest_uniform_one": 0.36, "columns_at_the_top": {"under a fifth of the way": 9, "on their way": 2, "over four fifths of the way": 13}}, "top": {"r²SCAN+rVV10": {"a_A": 3.227, "c_A": 4.968, "c_over_a": 1.539, "mean_u": 0.5203, "least_and_most_buckling_of_a_column_A": [-0.62, 0.64], "volume_per_cation_site_A3": 22.4, "by_element": {"Al": {"coordination": 3.9, "bond_A": 1.901, "bader_charge_e": 2.5}, "Zn": {"coordination": 3.8, "bond_A": 2.028, "bader_charge_e": 1.11}, "Ti": {"coordination": 4.0, "bond_A": 1.936, "bader_charge_e": 2.05}, "N": {"coordination": 3.9, "bond_A": 1.922, "bader_charge_e": -2.19}}, "mean_stress_in_the_plane_GPa": 5.2}, "gap_eV": {"r²SCAN+rVV10": 1.03, "HSE06": 1.99}}}, "changes": {"from": "AlN with Zn on 16.7% of the cation sites and Ti on 16.7% of the cation sites, as a (0001) film at 0% biaxial strain", "the barrier to uniform reversal by the layered hexagonal structure, in meV per formula unit": {"r²SCAN+rVV10": -129.0, "r²SCAN": -126.5, "PBEsol": -124.4, "LDA": -130.2, "HSE06": -127.0, "methods_agree_on_the_sign": "yes"}, "the barrier on the lowest free path found, in meV per formula unit": {"r²SCAN+rVV10": -19.0, "r²SCAN": -18.0, "PBEsol": -19.1, "LDA": -20.2, "HSE06": -18.5, "methods_agree_on_the_sign": "yes"}, "the polarisation that reverses by the layered hexagonal structure, in μC/cm²": {"r²SCAN+rVV10": -10.3, "r²SCAN": -9.8, "PBEsol": -10.8, "methods_agree_on_the_sign": "yes among these, but there is no value in LDA"}}, "r²SCAN+rVV10_structure_at_the_top_by_the_layered_hexagonal_structure": {"cell_A": [[9.681, 0.0, 0.0], [0.0, 11.178, 0.0], [0.0, 0.0, 8.807]], "fractional_positions": {"Al": "0.9984 0.0049 0.9744; 0.1651 0.2491 0.9752; 0.0008 0.1649 0.2238; 0.9933 0.0021 0.4714; 0.1652 0.2484 0.4710; 0.0009 0.1662 0.7221; 0.1625 0.4141 0.7210; 0.9965 0.6717 0.2266; 0.1686 0.9233 0.2243; 0.9978 0.4994 0.4719; 0.9927 0.6669 0.7198; 0.1646 0.9225 0.7219; 0.3336 0.1659 0.2296; 0.4995 0.4105 0.2224; 0.5010 0.2474 0.4819; 0.3352 0.5010 0.9609; 0.5038 0.7488 0.9538; 0.5001 0.9215 0.2194; 0.5082 0.7523 0.4921; 0.5029 0.9196 0.7276; 0.8338 0.2458 0.9644; 0.6636 0.1635 0.2258; 0.6682 0.9981 0.4714; 0.8322 0.2460 0.4817; 0.6685 0.1615 0.7206; 0.8361 0.4132 0.7196; 0.6648 0.4964 0.9566; 0.8323 0.9219 0.2121; 0.6679 0.4989 0.4900; 0.8291 0.7557 0.4760; 0.6734 0.6669 0.7266; 0.8329 0.9191 0.7338", "Zn": "0.1684 0.4143 0.2258; 0.3364 0.0017 0.9700; 0.3399 0.0032 0.4766; 0.3280 0.1605 0.7154; 0.5015 0.4141 0.7251; 0.3330 0.6725 0.7228; 0.6645 0.9996 0.9745; 0.8278 0.7533 0.9691", "Ti": "0.0023 0.4983 0.9754; 0.1674 0.7547 0.9660; 0.1643 0.7539 0.4794; 0.4969 0.2490 0.9603; 0.3377 0.6668 0.2223; 0.3357 0.4972 0.4886; 0.8305 0.4111 0.2272; 0.6694 0.6666 0.2189", "N": "0.0011 0.0011 0.2227; 0.1625 0.2448 0.2202; 0.9977 0.1673 0.4721; 0.1608 0.4175 0.4847; 0.9996 0.0023 0.7217; 0.1572 0.2532 0.7247; 0.9985 0.1689 0.9725; 0.1702 0.4180 0.9603; 0.9933 0.5067 0.2202; 0.1622 0.7531 0.2224; 0.9951 0.6639 0.4700; 0.1547 0.9147 0.4707; 0.9963 0.5018 0.7253; 0.1541 0.7542 0.7215; 0.0023 0.6646 0.9747; 0.1564 0.9159 0.9738; 0.3327 0.9992 0.2241; 0.5032 0.2483 0.2206; 0.3331 0.1799 0.4566; 0.5056 0.4154 0.4596; 0.3326 0.9877 0.7210; 0.5067 0.2441 0.7239; 0.3304 0.1750 0.9886; 0.4987 0.4222 0.9863; 0.3403 0.5020 0.2261; 0.5053 0.7518 0.2231; 0.3401 0.6701 0.4604; 0.5096 0.9096 0.4682; 0.3266 0.4991 0.7185; 0.5116 0.7506 0.7223; 0.3382 0.6661 0.9841; 0.5016 0.9060 0.9771; 0.6676 0.0011 0.2372; 0.8326 0.2446 0.2227; 0.6679 0.1680 0.4726; 0.8342 0.4142 0.4714; 0.6690 0.9994 0.7071; 0.8337 0.2495 0.7221; 0.6696 0.1719 0.9725; 0.8304 0.4125 0.9748; 0.6654 0.4947 0.2235; 0.8346 0.7546 0.2367; 0.6676 0.6619 0.4692; 0.8352 0.9178 0.4708; 0.6779 0.5023 0.7221; 0.8334 0.7518 0.7082; 0.6611 0.6579 0.9760; 0.8411 0.9212 0.9733"}}, "run_times": ["one route's r²SCAN+rVV10 relaxations and elastic bands in our DFT code, with starts and steps from PET-MAD (96 atoms): 525 s on 8 vCPUs (AMD EPYC 9755).", "a search for paths with PET-MAD, and its r²SCAN+rVV10 saddles in our DFT code, 2 runs (96 atoms): 2,812 to 7,251 s each on 16 vCPUs (AMD EPYC 9755).", "r²SCAN+rVV10 single points in our DFT code, with a search for lower electronic states and Bader charges (96 atoms): 824 s on 8 vCPUs (AMD EPYC 9755).", "the phases, bands and saddle relaxed again in r²SCAN, in our DFT code, with steps from PET-MAD (96 atoms): 434 s on 8 vCPUs (AMD EPYC 9755).", "r²SCAN single points in our DFT code, with a search for lower electronic states (96 atoms): 769 s on 8 vCPUs (AMD EPYC 9755).", "the phases, bands and saddle relaxed again in PBEsol, in our DFT code, with steps from PET-MAD (96 atoms): 480 s on 8 vCPUs (AMD EPYC 9755).", "PBEsol single points in our DFT code, with a search for lower electronic states (96 atoms): 216 s on 8 vCPUs (AMD EPYC 9755).", "the phases, bands and saddle relaxed again in LDA, in our DFT code, with steps from PET-MAD (96 atoms): 429 s on 8 vCPUs (AMD EPYC 9755).", "LDA single points in our DFT code, with a search for lower electronic states (96 atoms): 242 s on 8 vCPUs (AMD EPYC 9755).", "HSE06 single points in our DFT code, with a search for lower electronic states (96 atoms): 75 s on one H100.", "r²SCAN+rVV10 single points in our DFT code, with a search for lower electronic states and Berry phases (96 atoms): 531 s on 8 vCPUs (AMD EPYC 9755).", "r²SCAN single points in our DFT code, with a search for lower electronic states and Berry phases (96 atoms): 539 s on 8 vCPUs (AMD EPYC 9755).", "PBEsol single points in our DFT code, with a search for lower electronic states and Berry phases (96 atoms): 263 s on 8 vCPUs (AMD EPYC 9755).", "LDA single points in our DFT code, with a search for lower electronic states and Berry phases (96 atoms): 186 s on 8 vCPUs (AMD EPYC 9755)."]}